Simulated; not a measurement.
{"material": "amorphous SiO₂/largely crystalline HfO₂ with an oxide layer of 75% Be and 25% Ga", "family": "dipole layers between amorphous silica and largely crystalline hafnia", "design": {"dopant": "Ga", "codopant": "Be", "share": 75}, "added_cations_1e14_per_cm2": {"Be": 5.44, "Ga": 1.81}, "method": "Learned potentials made this structure. NEP89 quenched the two films, and PET-MAD relaxed them, and then, with every mass set to 25 u, melted the middle of the stack at 5000 K, held it at 3200 K for 4.5 ps, cooled it to 1400 K in 9 ps and then to 100 K, and relaxed it. r²SCAN at 500 eV (PAW, Γ point, dipole correction) then relaxed it for up to 12 steps, towards 0.12 eV/Å. Atoms tagged 0 stayed where the potentials put them, and those tagged 2 moved as one body. The undoped stacks' and crystalline oxides' values were calculated beforehand in the DFT code, with the same PAW files. A threshold shift is the vacuum step of a blank, which is the same stack with a layer of HfO₂, less this stack's.", "check_against_measurements": "This method missed its check: for six elements, differences between mean shifts were 0.32 V off, where 0.25 was allowed and predicting no change gives 0.44. That supports a large change's direction, and not its size. The other quantities are unchecked. No measured shift was compared for Be. No measured shift was compared for Ga.", "limits": "There is no silicon channel, gate metal or fixed charge, and the layer was put at the interface by hand. The potentials have no explicit long-range electrostatics. PET-MAD's energies favour large dipoles more than r²SCAN's do, so it probably exaggerates differences between layers. The slab's free faces can set its gap. The melt's height is fixed by an assumed volume for each oxide, which the added thickness mostly repeats.", "note": "This is one small glass. Its step scatters from glass to glass by 0.6 to 1.2 V, depending on the layer, so only the mean of many is a prediction. A state's shares are as the DFT code divides it among the atoms, and another division would give other shares.", "zero_of_the_shifts": "The blank only adds HfO₂ to HfO₂, which should shift nothing, yet its vacuum step lies 0.26 ± 0.05 V from that of the stack with no layer, for an unknown cause. So the zero of these shifts is unsure by about that much, and those from the blank were mostly more negative than the measured ones.", "threshold_shift_of_all_cells_V": {"mean": 0.144, "standard_error": 0.078, "cells": 127, "mean_from_the_stack_with_no_layer": 0.412}, "r2SCAN": {"vacuum_step_hafnia_less_silica_eV": -1.867, "slab_gap_eV": 4.15, "highest_filled_state_shares": {"Si": 0.0, "O": 0.92, "Hf": 0.04, "Be": 0.04, "Ga": 0.0}, "lowest_empty_state_shares": {"Si": 0.0, "O": 0.39, "Hf": 0.61, "Be": 0.0, "Ga": 0.0}, "threshold_shift_V": -0.534, "largest_force_left_eV_per_angstrom": 0.049, "dopants": {"Be": {"effective_coordination_number": 3.0, "oxygen_bond_angstrom": 1.568, "share_of_its_oxygens_on_Si": 0.6, "share_of_its_oxygens_on_Hf": 0.47}, "Ga": {"effective_coordination_number": 3.81, "oxygen_bond_angstrom": 1.841, "share_of_its_oxygens_on_Si": 0.5, "share_of_its_oxygens_on_Hf": 0.5}}, "Si_O_Si_bridges": 42, "oxygens_on_one_Si": 12, "O_O_bonds": 0}, "structure_from_the_learned_potentials": {"cell_angstrom": [10.5, 10.5, 28.0], "elements": "Si O O O O O Si Si Si O O Si O O O O Si O Si O O Si Si O O O Si O O Si O O Si Si O Si O Si O O Si Si Si O O O O O Si O O O O O O O O O Si O O O Si O Si O Si O O O Si O Hf Hf Hf O O O O O O O O O O O O Hf Hf Hf O O Hf Hf Hf O Hf Hf O Hf Hf O O O O O Hf O O O Hf Hf O Hf O O O Hf O Hf O O O O O O O O Hf O O O O O O Hf Hf Hf O Hf O O O O Be O O O O Ga O Be O Be O Be O O Be Be Ga", "tags": "11100010111010010101100000010100011110001100100101010010101101101001010122221122211221111112112221212121112211112111221221111222221221212221112211111111111111111", "positions_angstrom": [[9.541, 5.957, 11.509], [8.958, 5.46, 10.045], [4.138, 0.099, 9.497], [1.648, 9.165, 5.714], [3.771, 7.743, 5.336], [7.476, 1.032, 5.977], [0.363, 2.45, 12.687], [8.667, 5.42, 8.39], [3.649, 3.989, 15.183], [1.377, 1.166, 12.691], [5.545, 3.485, 12.056], [5.131, 8.196, 6.123], [0.453, 9.238, 12.366], [7.151, 5.95, 8.27], [3.136, 3.356, 7.279], [4.693, 4.08, 16.417], [9.757, 3.975, 6.368], [9.061, 5.082, 12.853], [4.71, 3.02, 7.251], [4.298, 1.277, 12.834], [1.856, 4.444, 9.362], [0.182, 9.459, 6.33], [2.316, 7.725, 6.032], [6.136, 0.165, 7.999], [9.752, 8.157, 5.992], [8.655, 4.036, 7.556], [6.038, 0.501, 6.439], [2.628, 9.857, 11.335], [9.465, 2.635, 5.562], [1.686, 4.64, 10.959], [4.958, 1.707, 6.313], [1.26, 6.576, 5.613], [10.224, 6.617, 6.178], [3.9, 9.351, 10.519], [0.454, 3.344, 14.085], [5.62, 1.835, 12.146], [6.838, 5.512, 15.155], [5.891, 5.716, 7.281], [1.317, 1.88, 8.581], [0.708, 3.971, 7.085], [5.39, 1.105, 9.198], [4.598, 4.787, 12.354], [0.189, 0.71, 8.74], [9.818, 6.382, 7.749], [6.695, 8.113, 13.318], [0.458, 9.828, 7.906], [9.933, 0.17, 5.614], [6.062, 1.317, 10.643], [9.016, 1.282, 6.33], [0.892, 3.336, 11.461], [6.062, 6.858, 6.107], [0.259, 0.355, 10.322], [9.345, 1.273, 7.951], [4.539, 5.926, 8.173], [3.503, 7.879, 9.914], [2.402, 7.455, 7.642], [9.155, 7.477, 11.979], [9.585, 5.311, 5.44], [1.179, 10.424, 11.619], [3.177, 4.747, 11.557], [4.741, 8.423, 7.694], [4.079, 8.021, 13.547], [9.664, 8.608, 13.062], [5.104, 2.772, 8.796], [5.312, 7.756, 12.575], [5.697, 9.625, 5.617], [1.774, 3.389, 8.15], [0.689, 5.861, 11.383], [5.662, 4.224, 6.681], [5.322, 6.209, 12.022], [3.788, 7.325, 8.449], [5.195, 8.939, 11.405], [4.327, 4.423, 22.224], [7.828, 9.675, 22.242], [6.077, 1.758, 21.127], [7.827, 0.643, 20.85], [6.104, 7.236, 19.003], [5.984, 9.689, 18.487], [6.079, 8.381, 22.612], [4.328, 3.17, 20.639], [7.831, 8.424, 20.657], [7.681, 7.304, 16.978], [5.979, 10.393, 15.233], [6.075, 5.57, 22.657], [6.074, 0.324, 22.663], [4.399, 1.566, 17.095], [6.085, 1.906, 19.0], [2.286, 6.146, 17.135], [4.338, 8.355, 18.48], [6.182, 5.775, 16.989], [0.72, 10.168, 16.977], [4.327, 0.642, 20.842], [9.406, 6.202, 17.061], [1.066, 3.33, 18.506], [4.327, 9.677, 22.239], [0.827, 0.644, 20.843], [0.827, 4.424, 22.23], [7.644, 3.194, 18.577], [4.33, 8.422, 20.656], [6.222, 0.556, 17.021], [7.826, 4.422, 22.228], [9.373, 1.991, 12.482], [2.577, 0.327, 22.66], [8.141, 4.811, 17.615], [4.033, 9.364, 16.728], [2.261, 7.509, 15.444], [2.579, 7.013, 21.137], [9.574, 3.131, 22.603], [9.638, 2.26, 18.891], [8.089, 9.965, 16.988], [4.363, 3.16, 18.404], [0.782, 8.776, 18.601], [9.58, 8.383, 22.613], [7.778, 8.596, 18.54], [0.522, 7.512, 16.96], [4.323, 6.722, 17.142], [7.828, 5.898, 20.844], [9.576, 1.761, 21.131], [0.948, 2.291, 16.72], [9.579, 7.014, 21.138], [2.579, 5.571, 22.657], [2.6, 9.752, 18.688], [9.595, 9.941, 18.964], [9.504, 7.308, 18.98], [2.562, 1.947, 18.921], [2.578, 3.131, 22.595], [0.823, 3.171, 20.646], [9.578, 0.326, 22.664], [2.577, 1.76, 21.126], [7.827, 3.171, 20.642], [2.8, 4.467, 18.392], [9.577, 5.571, 22.658], [0.829, 5.896, 20.843], [2.438, 7.249, 18.917], [0.828, 8.421, 20.656], [9.567, 0.736, 17.423], [0.827, 9.678, 22.238], [6.078, 7.013, 21.136], [6.076, 3.129, 22.597], [2.668, 0.476, 17.034], [5.943, 4.413, 18.565], [2.939, 2.552, 14.812], [4.329, 5.896, 20.839], [2.577, 8.383, 22.61], [0.775, 7.893, 15.42], [2.204, 4.62, 15.7], [8.649, 9.924, 13.252], [0.463, 5.077, 17.768], [2.782, 0.055, 14.935], [3.482, 8.827, 15.003], [7.813, 1.947, 16.985], [8.411, 0.933, 12.756], [4.238, 4.756, 13.925], [3.246, 1.211, 13.958], [10.085, 8.072, 14.51], [1.451, 3.122, 15.381], [6.886, 1.126, 12.959], [9.495, 5.389, 15.203], [8.116, 5.516, 14.393], [10.04, 4.616, 14.021], [6.826, 9.842, 13.796]]}, "structure_after_r2SCAN": {"cell_angstrom": [10.5, 10.5, 28.0], "elements": "Si O O O O O Si Si Si O O Si O O O O Si O Si O O Si Si O O O Si O O Si O O Si Si O Si O Si O O Si Si Si O O O O O Si O O O O O O O O O Si O O O Si O Si O Si O O O Si O Hf Hf Hf O O O O O O O O O O O O Hf Hf Hf O O Hf Hf Hf O Hf Hf O Hf Hf O O O O O Hf O O O Hf Hf O Hf O O O Hf O Hf O O O O O O O O Hf O O O O O O Hf Hf Hf O Hf O O O O Be O O O O Ga O Be O Be O Be O O Be Be Ga", "tags": "11100010111010010101100000010100011110001100100101010010101101101001010122221122211221111112112221212121112211112111221221111222221221212221112211111111111111111", "positions_angstrom": [[9.46, 5.847, 11.469], [8.947, 5.353, 10.006], [4.158, 0.098, 9.542], [1.648, 9.165, 5.714], [3.771, 7.743, 5.336], [7.476, 1.032, 5.977], [0.293, 2.321, 12.53], [8.667, 5.42, 8.39], [3.48, 3.868, 14.97], [1.226, 0.991, 12.686], [5.498, 3.453, 12.0], [5.131, 8.196, 6.123], [0.4, 9.03, 12.214], [7.151, 5.95, 8.27], [3.136, 3.356, 7.279], [4.475, 3.865, 16.241], [9.757, 3.975, 6.368], [8.884, 4.941, 12.731], [4.71, 3.02, 7.251], [4.262, 1.198, 12.703], [1.8, 4.462, 9.34], [0.182, 9.459, 6.33], [2.316, 7.725, 6.032], [6.136, 0.165, 7.999], [9.752, 8.157, 5.992], [8.655, 4.036, 7.556], [6.038, 0.501, 6.439], [2.605, 9.8, 11.334], [9.465, 2.635, 5.562], [1.682, 4.597, 10.942], [4.958, 1.707, 6.313], [1.26, 6.576, 5.613], [10.224, 6.617, 6.178], [3.914, 9.34, 10.55], [0.248, 3.171, 13.953], [5.599, 1.813, 12.097], [6.634, 5.253, 14.978], [5.891, 5.716, 7.281], [1.317, 1.88, 8.581], [0.708, 3.971, 7.085], [5.402, 1.104, 9.192], [4.581, 4.775, 12.268], [0.189, 0.71, 8.74], [9.818, 6.382, 7.749], [6.694, 8.036, 13.329], [0.458, 9.828, 7.906], [9.933, 0.17, 5.614], [6.121, 1.302, 10.614], [9.016, 1.282, 6.33], [1.067, 3.198, 11.44], [6.062, 6.858, 6.107], [0.24, 0.297, 10.297], [9.345, 1.273, 7.951], [4.539, 5.926, 8.173], [3.546, 7.873, 9.923], [2.402, 7.455, 7.642], [9.034, 7.368, 11.858], [9.585, 5.311, 5.44], [1.12, 10.283, 11.575], [3.191, 4.818, 11.433], [4.741, 8.423, 7.694], [4.045, 7.787, 13.52], [9.548, 8.52, 12.906], [5.104, 2.772, 8.796], [5.323, 7.669, 12.574], [5.697, 9.625, 5.617], [1.774, 3.389, 8.15], [0.609, 5.72, 11.441], [5.662, 4.224, 6.681], [5.387, 6.152, 11.957], [3.788, 7.325, 8.449], [5.188, 8.933, 11.479], [4.019, 4.095, 22.02], [7.519, 9.348, 22.038], [5.768, 1.431, 20.923], [7.519, 0.316, 20.645], [5.806, 6.913, 18.806], [5.705, 9.394, 18.414], [5.77, 8.053, 22.407], [4.02, 2.842, 20.435], [7.522, 8.097, 20.452], [7.402, 7.01, 16.807], [5.701, 10.26, 14.977], [5.766, 5.242, 22.452], [5.765, -0.003, 22.459], [4.077, 1.37, 16.889], [5.766, 1.601, 18.803], [2.016, 5.931, 16.932], [4.062, 8.082, 18.293], [5.915, 5.482, 16.803], [0.386, 9.934, 16.767], [4.019, 0.315, 20.638], [9.124, 5.909, 16.925], [0.795, 3.051, 18.294], [4.018, 9.349, 22.034], [0.518, 0.316, 20.638], [0.518, 4.097, 22.025], [7.343, 2.87, 18.364], [4.021, 8.095, 20.451], [5.809, 0.214, 16.855], [7.517, 4.095, 22.023], [9.316, 1.934, 12.14], [2.268, -0.001, 22.456], [7.861, 4.492, 17.421], [3.963, 9.246, 16.6], [2.064, 7.51, 15.399], [2.27, 6.685, 20.932], [9.265, 2.803, 22.398], [9.354, 1.945, 18.644], [7.707, 9.632, 16.793], [4.079, 2.912, 18.223], [0.486, 8.498, 18.407], [9.272, 8.056, 22.408], [7.458, 8.282, 18.361], [0.229, 7.249, 16.776], [4.049, 6.485, 16.95], [7.519, 5.571, 20.64], [9.268, 1.434, 20.927], [0.929, 2.079, 16.487], [9.27, 6.686, 20.933], [2.27, 5.244, 22.453], [2.292, 9.456, 18.422], [9.255, 9.619, 18.766], [9.218, 6.995, 18.8], [2.267, 1.648, 18.744], [2.27, 2.804, 22.39], [0.514, 2.843, 20.441], [9.27, -0.002, 22.459], [2.269, 1.432, 20.921], [7.518, 2.843, 20.438], [2.517, 4.193, 18.184], [9.268, 5.244, 22.453], [0.52, 5.568, 20.639], [2.141, 6.969, 18.734], [0.519, 8.094, 20.451], [9.168, 0.378, 17.231], [0.519, 9.35, 22.034], [5.769, 6.686, 20.931], [5.767, 2.801, 22.392], [2.344, 0.295, 16.85], [5.675, 4.121, 18.401], [2.791, 2.456, 14.526], [4.02, 5.568, 20.634], [2.269, 8.056, 22.405], [0.559, 7.826, 15.322], [2.019, 4.481, 15.464], [8.578, 9.886, 13.002], [0.206, 4.794, 17.56], [2.652, -0.077, 14.775], [3.383, 8.707, 14.873], [7.454, 1.612, 16.796], [8.349, 0.903, 12.527], [4.112, 4.732, 13.808], [3.164, 1.086, 13.798], [9.902, 8.016, 14.375], [1.322, 2.95, 15.167], [6.874, 1.159, 12.941], [9.284, 5.206, 15.051], [7.918, 5.329, 14.234], [9.834, 4.428, 13.886], [6.767, 9.82, 13.65]]}, "run_times": ["melt and quench of 2 cells with the learned potential PET-MAD, 64 runs (161 atoms): 1,880 to 5,848 s each on 4 vCPUs (AMD EPYC, Intel Xeon).", "r²SCAN relaxation, 127 runs (161 atoms): 128 to 845 s each on 16 vCPUs (AMD EPYC, Intel Xeon).", "HSE06 single point, 4 runs (161 atoms): 317 to 617 s each on 16 vCPUs (AMD EPYC)."]}